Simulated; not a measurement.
{"formula": "Ba2MgIn4Al3", "space_group": "P-4m2", "property": "electric field gradients and quadrupole couplings", "method": {"name": "r²SCAN", "program": "dft", "known_error": "In our tests on 74 crystals, 83 quadrupole couplings of various elements lay typically 10% from the measured ones, and within 25% four times in five, though small ones can be far off."}, "notes": ["The gradients are for atoms at rest. Vzz is the tensor's principal value of largest size. A coupling is the size of eQVzz/h, for the isotope's tabulated quadrupole moment Q (Stone, IAEA, INDC(NDS)-0833, 2021). A site's number counts its element's sites in the structure's order.", "Spin–orbit coupling is left out, which can move the gradients at and beside In. In our tests it moved some heavy elements' by next to nothing, and Bi's in Bi₂Se₃ by over half."], "caution": "Some of these results are doubtful; see the notes after them.", "values": {"sites": {"Ba": {"Vzz_1e21_V_per_m2": 3.83, "asymmetry": 0.73, "isotope": "137Ba", "quadrupole_coupling_size_MHz": 21.9, "highest_NQR_line_MHz": 11.9}, "Mg": {"Vzz_1e21_V_per_m2": -1.19, "asymmetry": 0.0, "isotope": "25Mg", "quadrupole_coupling_size_MHz": 5.7, "highest_NQR_line_MHz": 1.71}, "In1": {"Vzz_1e21_V_per_m2": -11.2, "asymmetry": 0.0, "isotope": "115In", "quadrupole_coupling_size_MHz": 209, "highest_NQR_line_MHz": 34.8}, "In2": {"Vzz_1e21_V_per_m2": -12.6, "asymmetry": 0.0, "isotope": "115In", "quadrupole_coupling_size_MHz": 234, "highest_NQR_line_MHz": 39.1}, "In3": {"Vzz_1e21_V_per_m2": 3.89, "asymmetry": 0.22, "isotope": "115In", "quadrupole_coupling_size_MHz": 72.7, "highest_NQR_line_MHz": 12.1}, "Al1": {"Vzz_1e21_V_per_m2": -0.94, "asymmetry": 0.0, "Vzz_axis": "along c", "isotope": "27Al", "quadrupole_coupling_size_MHz": 3.31, "highest_NQR_line_MHz": 0.994}, "Al2": {"Vzz_1e21_V_per_m2": -0.56, "asymmetry": 0.14, "Vzz_axis": "along c (towards a neighbouring In)", "isotope": "27Al", "quadrupole_coupling_size_MHz": 1.97, "highest_NQR_line_MHz": 0.589}}}, "structure": {"cell": {"a": 4.78, "c": 11.893}, "sites": [["Ba", "2g", 0, 0.5, 0.2555], ["Mg", "1a", 0, 0, 0], ["In", "1c", 0.5, 0.5, 0.5], ["In", "1d", 0, 0, 0.5], ["In", "2g", 0, 0.5, 0.8636], ["Al", "1b", 0.5, 0.5, 0], ["Al", "2g", 0, 0.5, 0.6324]], "relaxed_in": "r²SCAN", "starting_structure": "a calculated one from the Alexandria database"}, "ground_state": {"method": "r²SCAN", "program": "dft", "energy_above_hull_meV_per_atom": 17, "magnetic_order": "none"}, "notes_on_the_results": {"notes": ["By Löwdin's projections, Al1's p orbital along the axis of Vzz holds 0.75 electrons, and the two across it 0.75 each on average; Al2's p orbital along the axis of Vzz holds 0.72 electrons, and the two across it 0.71 each on average. These counts move charge from anions to cations, so they compare only between sites with like neighbours, and to about 0.03 electron. In our tests an imbalance of under 0.2 electron followed the gradient poorly.", "At Ba, Mg, In1, In2 and In3, a coarser mesh of k-points may change the gradient by up to a quarter, or by 0.04 × 10²¹ V/m² where it is small."]}, "run_times": {"this_property": ["r²SCAN single point with electric field gradients, 2 runs (10 atoms): 13 s (726 k-points) and 21 s (1,440 k-points) on 16 vCPUs (AMD EPYC).", "r²SCAN single point (10 atoms, 384 k-points): 30 s on 4 vCPUs (AMD EPYC).", "Together these used 11 vCPU-minutes."]}}